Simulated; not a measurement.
{"fragment": "chd", "formula": "C6H8", "covered_by": "H*, 12 in the cell, or 10.7 a nm²", "abbreviations": {"chd": "1,3-cyclohexadiene, C6H8"}, "face": "Mo(110)", "about": "Part of a network of reactions for the thermal atomic layer deposition of Mo on itself. The slab was cut from the crystal at rev-vdW-DF2's lattice (a = 3.149 Å), and is 6.7 Å thick, with its lowest 50% of atoms held. In rev-vdW-DF2's tests of this slab with Cl, CO and an adatom, a finer k-mesh than the energies' moved an energy of adsorption by up to 0.03 eV (1.5%), a wider cell (where the site was the same) by 0.02 eV (0.8%), and more held layers by 0.02 eV (0.9%), where the percentages are of those energies' mean size. ", "method": "Plane-wave PAW DFT in our DFT code. rev-vdW-DF2 made the structures and vibrations, from starts that learned potentials proposed, and r²SCAN+rVV10, optB88-vdW and RPBE are single points on those structures. optB88-vdW is close kin to rev-vdW-DF2, so their agreement shows little. RPBE has no dispersion, so it binds large fragments too weakly, to the slab and to each other. A star marks what is adsorbed. Energies are electronic, with no zero-point energy unless they say so. PET-MAD ran with D3 dispersion. The slab is Mo64, with its lowest 32 atoms held, in a cell of 1.12 nm² by 25 Å, with a dipole correction. Its k-mesh is 2×2 shifted for structures and 3×3 for energies, which are extrapolated from a Gaussian smearing of 0.2 eV. Each energy had a search for lower electronic states. rev-vdW-DF2's also tested for a magnet, and the other methods have spin only where it found one. In a bond or a structure the slab's atoms are marked (s) and the layer's (l), and z is from the slab's highest atom under the layer alone. Atoms count as bonded within 1.22 times the sum of their covalent radii plus 0.1 Å, and hollows of different stacking aren't told apart. Wavenumbers are with the slab held still, so by the reduced mass the stretch of a bond to one of its atoms is too low, by up to about half where that atom is much the lighter. The layer is held still too, so the stretch of a heavy atom's bond to one of its light atoms can be several times too low. The layer's copies are spectators, and whatever the equation names is added to them. Every structure has that same count, which stay whole on the slab but are arranged anew, and its energy is taken against the layer alone, as its own search arranged it, which needn't be the lowest way. What is added can squeeze the spectators into the rest of a small cell, which can cost more than on a wide face at this coverage. Only a metal atom that is added, bare or in a complex, may bond to spectators, and not if one of its ligands is their like. Any other bond to one counts as another species, and so as another step. Whether such a layer would form, or last at a process's temperature, isn't tested here.", "the_layer_alone_in_rev-vdW-DF2": {"copies_by_their_bonds": {"H to 3 Mo": 12}}, "known_errors": ["Against 9 binding energies of H, O and small molecules on Ru, Rh and Ir, derived from measurements, the mean absolute error was 0.33 eV (29% of the mean size) in rev-vdW-DF2, 0.49 (43%) in r²SCAN+rVV10, 0.33 (29%) in optB88-vdW and 0.29 (25%) in RPBE. In rev-vdW-DF2, all of them were too strong. RPBE's error is mostly that of NH₃ and two alkanes, which it binds too weakly or not at all. In rev-vdW-DF2, 7 differences between them of over 0.2 eV (0.61 on average) were 25% off, and 100% had the right sign. So rev-vdW-DF2 missed our pass mark (0.2 eV and 25%, with differences under 50% off and 85% right in sign). Trends between faces are barely tested. No measured case had a halogen, a precursor or a large ligand, or was on Mo or a compound.", "That check is of clean faces. Among spectators only two values were checked, water's binding among O on Ru and CO's barrier to burning among O on Rh (with 0.44 of a layer, against the measured 0.5), and the mean absolute error was 0.18 eV (20% of the mean size) in rev-vdW-DF2, 0.33 (37%) in r²SCAN+rVV10, 0.18 (21%) in optB88-vdW and 0.27 (30%) in RPBE. These are too few for a pass.", "A lower arrangement may exist. A fragment that is no step's reactant has seldom had such a start.", "Of 161 random states and tops on covered faces, a search twice as long from another seed found one lower by over 0.1 eV for 29 (18%), by 1.12 eV at most, and only a higher one for 25. It found one for 1 of the 2 that had none.", "In 14 random cases with no spin in the narrower cells, VASP's r²SCAN+rVV10 gave the saddles' heights over their two ends within 0.008 eV of this program's on average (1.0% of their mean size), and 0.04 eV at worst."], "search": "The learned potential PET-MAD relaxed 72 starts, and then 32 changes to the lowest. Some were set aside, as it broke up (1 start). Another learned potential relaxed the lowest again. DFT relaxed 5 of the proposed structures.", "reaction": "chd(g) → chd*", "its_energy_eV": {"covered": {"rev-vdW-DF2": -2.32, "r²SCAN+rVV10": -2.66, "optB88-vdW": -2.12, "RPBE": -0.56, "range": "2.10 eV, 110% of their mean size (0.54 eV without RPBE)", "signs": "agree"}, "clean": {"rev-vdW-DF2": -2.67, "r²SCAN+rVV10": -3.04, "optB88-vdW": -2.45, "RPBE": -1.0}}, "rise_from_the_clean_face_eV": {"rev-vdW-DF2": 0.35, "r²SCAN+rVV10": 0.38, "optB88-vdW": 0.33, "RPBE": 0.44, "range": "0.11 eV, 29% of their mean size (0.05 eV without RPBE)", "signs": "agree"}, "in_rev-vdW-DF2": {"bonded": "C to 1 Mo (×2); C to 2 Mo; H to 1 Mo; C to 3 Mo", "bonded_on_the_clean_face": "C to 2 Mo (×2); C to 1 Mo (×2); H to 1 Mo (×2); C to 3 Mo", "bonds_to_the_slab_Å": {"C1–Mo(s)": [2.24], "C3–Mo(s)": [2.2], "C5–Mo(s)": [2.41, 2.56], "H11–Mo(s)": [2.14], "C13–Mo(s)": [2.48, 2.53, 2.67]}, "own_bonds_Å": {"C1–C3": 1.43, "C3–C5": 1.48, "C5–C7": 1.54, "C7–C10": 1.53, "C1–C13": 1.47, "C10–C13": 1.52}, "bader_charge_e": -0.86, "bader_charges_e": {"C1": -0.22, "C3": -0.21, "C5": -0.29, "C7": 0.05, "C10": 0.01, "C13": -0.3}, "work_function_eV": {"the_layer_alone": 4.84, "with_it": 3.96}, "wavenumbers_cm-1": "86 104 171 199 214 288 307 408 491 507 587 715 757 770 794 810 874 917 926 981 1022 1032 1047 1095 1159 1170 1215 1238 1277 1297 1315 1364 1425 1469 2498 2826 2897 2933 2936 2938 2958 2989", "to_the_nearest_spectators_Å": ["H11–H(l) 2.27", "H2–H(l) 2.36", "H14–H(l) 2.42"], "structure_Å": "C1 0.00 0.00 2.10; H2 -1.07 0.12 2.36; C3 0.89 1.12 2.15; H4 0.53 2.10 2.49; C5 2.32 0.77 2.10; H6 2.96 1.65 2.29; C7 2.67 -0.41 3.03; H8 2.43 -0.11 4.06; H9 3.75 -0.62 3.00; C10 1.88 -1.67 2.67; H11 2.58 -2.32 2.04; H12 1.70 -2.31 3.54; C13 0.57 -1.35 1.96; H14 -0.20 -2.12 2.15; Mo(s) 1.02 0.27 0.13; Mo(s) 3.69 0.24 0.00; Mo(s) 1.89 -2.30 0.02; Mo(s) -0.84 -2.34 -0.07; H(l) 1.47 -4.03 1.04; H(l) -2.18 -1.44 0.98; H(l) -1.20 -4.05 1.10"}, "run_times": ["a search for a fragment's layers with the learned potential PET-MAD (90 atoms): 822 s on 16 vCPUs (AMD EPYC).", "anneals by molecular dynamics, and relaxations with a learned potential, and not DFT (76 atoms): 95 s on one shared H100.", "relaxations with a learned potential, and not DFT, 2 runs (76 to 90 atoms): 1 to 2 s each on one shared H100.", "rev-vdW-DF2 relaxation of a slab in our DFT code, 9 runs (76 to 90 atoms): 32 to 395 s each on 16 vCPUs (AMD EPYC, Intel Xeon).", "rev-vdW-DF2 single point on a slab in our DFT code, with a search for lower electronic states, 4 runs (76 to 90 atoms): 19 to 473 s each on 16 vCPUs (AMD EPYC).", "a search for a fragment's poses with the learned potential PET-MAD (78 atoms): 209 s on 16 vCPUs (AMD EPYC).", "a search for a fragment's poses among spectators with the learned potential PET-MAD (90 atoms): 320 s on 16 vCPUs (AMD EPYC).", "r²SCAN+rVV10 single point on a slab in our DFT code, with a search for lower electronic states, 2 runs (76 to 90 atoms): 164 to 623 s each on 16 vCPUs (AMD EPYC, Intel Xeon).", "optB88-vdW single point on a slab in our DFT code, with a search for lower electronic states, 2 runs (76 to 90 atoms): 36 to 125 s each on 16 vCPUs (AMD EPYC, Intel Xeon).", "RPBE single point on a slab in our DFT code, with a search for lower electronic states, 2 runs (76 to 90 atoms): 33 to 74 s each on 16 vCPUs (AMD EPYC).", "rev-vdW-DF2 force constants of an adsorbate by finite differences in our DFT code, 3 runs (90 atoms): 594 to 1,502 s each on 16 vCPUs (AMD EPYC, Intel Xeon)."]}